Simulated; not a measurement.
{"formula": "Rb(HF)(H2PO4)", "space_group": "Pna2_1", "property": "piezoelectric response", "method": {"name": "r²SCAN, from the Berry phases and stresses of strained cells, the Born charges and the vibrations at Γ, at 0 K", "program": "dft", "known_error": "In our tests of r²SCAN on three crystals like wurtzite, d₃₃ was 2 to 20% from the measured one, and a soft crystal's coefficients, or those whose electrons' and atoms' parts largely cancel, can be much further off."}, "notes": ["The H nuclei's zero-point motion is left out, and can change the response greatly where a hydrogen bond is short or a group of atoms turns easily.", "The coefficients are the independent ones of one domain, in Voigt's notation, with x along a and y in the plane of a and b. e is for a held strain, and d for a free crystal. Both change sign in the inverted crystal.", "The remaining notes are on the crystal's structure and ground state.", "The gap in r²SCAN is typically 20 to 30% too narrow, by our tests."], "caution": "Some of these results are doubtful; see the notes after them.", "structure": {"cell": {"a": 9.032, "b": 4.628, "c": 11.954}, "sites": [["Rb", "4a", 0.1544, 0.1307, 0], ["H", "4a", 0.1025, 0.8644, 0.2923], ["H", "4a", 0.1027, 0.2493, 0.595], ["H", "4a", 0.214, 0.6801, 0.7909], ["P", "4a", 0.0222, 0.4221, 0.2552], ["O", "4a", 0.0249, 0.4695, 0.6421], ["O", "4a", 0.0988, 0.6645, 0.3273], ["O", "4a", 0.1135, 0.673, 0.8292], ["O", "4a", 0.1287, 0.1684, 0.2474], ["F", "4a", 0.1579, 0.0996, 0.5492]], "relaxed_in": "r²SCAN", "starting_structure": "a measured one from the Crystallography Open Database"}, "values": {"largest_longitudinal_e_C_per_m2": null, "largest_longitudinal_d_pC_per_N": null, "largest_shear_d_pC_per_N": null, "size_of_hydrostatic_d_pC_per_N": null, "largest_longitudinal_g_mV_m_per_N": null, "largest_thickness_coupling_k2_percent": null, "largest_shear_thickness_coupling_k2_percent": null, "largest_clamped_film_e31f_C_per_m2": null, "largest_harvesting_figure_GPa": null, "e_C_per_m2": null, "d_pC_per_N": null}, "ground_state": {"method": "r²SCAN", "program": "dft", "energy_above_hull_meV_per_atom": 0, "magnetic_order": "none"}, "notes_on_the_results": {"notes": ["The numbers that follow are only as calculated, and are too unsure to count as results. A small error in the forces would change the coefficients e by more than a quarter, mostly through the vibration at 31 cm⁻¹. That vibration's kinetic energy is 41% Rb, 29% O, 16% F and 14% P.", "Piezoelectric stress coefficients, with x along a and y in the plane of a and b: e₁₅ = 0.01, e₂₄ = −0.12, e₃₁ = −0.09, e₃₂ = 0.05 and e₃₃ = 0.04 C/m². Strain coefficients, for a free crystal, as calculated but too unsure to count: d₁₅ = 1.4, d₂₄ = −16.7, d₃₁ = −3.9, d₃₂ = 3.3 and d₃₃ = 1.0 pC/N.", "Elastic constants, with the atoms free and no field: C₁₁ = 48.9, C₁₂ = 27.2, C₁₃ = 13.6, C₂₂ = 41.1, C₂₃ = 18.7, C₃₃ = 33.1, C₄₄ = 7.2, C₅₅ = 8.5 and C₆₆ = 4.2 GPa.", "The longitudinal e is largest in size along (x, y, z) = (0.00, 0.85, 0.52), at −0.07 C/m². Of that, −0.04 comes from the electrons with the atoms held, and −0.03 from the atoms' shifts.", "A plate's most nearly longitudinal thickness vibration has a coupling k² of up to 0.2%, with the plate's normal along (x, y, z) = (0.00, 0.81, 0.58). Along it, the static permittivity with the cell held is 5.9, and the stiffness against stretching is 37 GPa. A shear thickness vibration's k² is too unsure to count as a result, since a small error in the forces would change it by more than a quarter.", "A clamped film's transverse coefficient e₃₁,f is too unsure to count as a result, since a small error in the forces would change it by more than a quarter.", "The strain coefficients d are too unsure to count one by one, since together they would change by more than a quarter with C₁₁, C₂₂, … C₆₆ each 1 GPa stiffer and the vibrations stiffer by their likely error. Most of that change comes from the vibrations, the lowest of which is at 31 cm⁻¹. So stiffened, the largest longitudinal d would be 2.3 pC/N, a plate's largest voltage coefficient g would be 44.7 mV m/N and the largest shear coefficient would be 7.1 pC/N. The hydrostatic coefficient, which is the polarisation that an equal pressure on all sides gives, is less sensitive, and is 0.4 pC/N in size. The least principal strain coefficient for a field along the polar axis is too unsure to count as a result, since a small error in the forces would change it by more than a quarter.", "Those oversensitive figures came out as follows: the shear k² 3.3%, e₃₁,f 0.16 C/m², e₃₁,f²/ε 0.5 GPa, the largest longitudinal d 5.0 pC/N, a plate's largest g 91.8 mV m/N, the largest shear coefficient 16.7 pC/N and the least principal strain coefficient −3.3 pC/N."]}, "run_times": {"this_property": ["r²SCAN DFPT Γ-point phonons, permittivity and Born charges with their ground state (40 atoms, 24 k-points, further k-points of its own for the field's response): 2.4 min on 16 vCPUs (Intel Xeon).", "r²SCAN single point with Berry-phase polarisation, 7 runs (40 atoms, 54 k-points): 12 to 39 s each on 16 vCPUs, summing to 2.2 min.", "Together these used 73 vCPU-minutes."]}}